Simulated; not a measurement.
{"formula": "LaP5O14", "space_group": "Pmna", "property": "spin–orbit splittings at the band edges", "method": {"name": "r²SCAN with spin–orbit coupling", "program": "dft", "known_error": "In our tests on 11 semiconductors with no atom heavier than tellurium, r²SCAN's split-off energies were typically 5% under the measured ones (in Carrier and Wei, arXiv:cond-mat/0403409), while its gaps are usually too narrow, and its spin splittings have had only one test against measurement (Sakano et al., arXiv:1205.3005)."}, "notes": ["The bands, and so the gap, were made self-consistent with spin–orbit coupling, with no atom moved.", "The crystal has an inversion, which with time reversal keeps every level twofold, so no band's spins are split.", "Coordinates of k are in the reciprocal axes of the conventional cell.", "The remaining notes are on the crystal's structure and ground state.", "The gap in r²SCAN is typically 20 to 30% too narrow, by our tests."], "structure": {"cell": {"a": 13.205, "b": 8.855, "c": 9.172}, "sites": [["La", "4h", 0, 0.2231, 0.1893], ["P", "4e", 0.2066, 0, 0], ["P", "4f", 0.177, 0.5, 0], ["P", "4h", 0, 0.1871, 0.7516], ["P", "8i", 0.1635, 0.2645, 0.5507], ["O", "4h", 0, 0.0349, 0.6848], ["O", "4h", 0, 0.2105, 0.9108], ["O", "8i", 0.0935, 0.2861, 0.687], ["O", "8i", 0.1131, 0.2755, 0.4088], ["O", "8i", 0.1226, 0.4188, 0.1166], ["O", "8i", 0.1533, 0.0862, 0.1143], ["O", "8i", 0.2157, 0.1097, 0.5852], ["O", "8i", 0.2449, 0.3879, 0.5829]], "relaxed_in": "r²SCAN", "starting_structure": "a calculated one from the Materials Project"}, "values": {"r²SCAN_gap_without_the_coupling_eV": 6.02, "r²SCAN_gap_with_the_coupling_eV": 5.93, "valence_top_at": "Γ", "conduction_bottom_at": "near k = (0, 0.5, 0.33)", "valence_spin_splitting_meV": 0, "valence_spin_splitting_coefficient_α_eV_Å": 0, "conduction_spin_splitting_meV": 0, "conduction_spin_splitting_coefficient_α_eV_Å": 0}, "ground_state": {"method": "r²SCAN", "program": "dft", "energy_above_hull_meV_per_atom": 0, "magnetic_order": "none"}, "notes_on_the_results": {"notes": ["Without the coupling, neither edge is a threefold level that lies clear of the other bands, so no split-off energy is given."]}, "run_times": {"this_property": ["r²SCAN+SOC single point with band energies (80 atoms, 8 k-points, with a search for the band edges over many further k-points): 59 s on 16 vCPUs (AMD EPYC)."]}}